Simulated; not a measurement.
{"formula": "C10H16O4", "space_group": "P-1", "property": "spin–orbit splittings at the band edges", "method": {"name": "r²SCAN with spin–orbit coupling", "program": "dft", "known_error": "In our tests on 11 semiconductors with no atom heavier than tellurium, r²SCAN's split-off energies were typically 5% under the measured ones (in Carrier and Wei, arXiv:cond-mat/0403409), while its gaps are usually too narrow, and its spin splittings have had only one test against measurement (Sakano et al., arXiv:1205.3005)."}, "notes": ["The bands, and so the gap, were made self-consistent with spin–orbit coupling, with no atom moved.", "The crystal has an inversion, which with time reversal keeps every level twofold, so no band's spins are split.", "Coordinates of k are in the reciprocal axes of the conventional cell.", "The remaining notes are on the crystal's structure and ground state.", "In a crystal of molecules, the gap in r²SCAN+rVV10 was typically 35 to 45% narrower than by G₀W₀ in our tests."], "values": {"r²SCAN_gap_without_the_coupling_eV": 5.97, "r²SCAN_gap_with_the_coupling_eV": 5.97, "valence_top_at": "near k = (0.37, 0.21, −0.33)", "conduction_bottom_at": "near k = (0, 0.08, −0.5)", "valence_spin_splitting_meV": 0, "valence_spin_splitting_coefficient_α_eV_Å": 0, "conduction_spin_splitting_meV": 0, "conduction_spin_splitting_coefficient_α_eV_Å": 0}, "structure": {"cell": {"a": 6.152, "b": 6.826, "c": 11.084, "alpha": 96.22, "beta": 102.55, "gamma": 99.95}, "sites": [["C", "2i", 0.0257, 0.4574, 0.3326], ["C", "2i", 0.1286, 0.2813, 0.2899], ["C", "2i", 0.1687, 0.7469, 0.1563], ["C", "2i", 0.2066, 0.6492, 0.3762], ["C", "2i", 0.2582, 0.3275, 0.1898], ["C", "2i", 0.2993, 0.7634, 0.0528], ["C", "2i", 0.3268, 0.6998, 0.2726], ["C", "2i", 0.4332, 0.5213, 0.2372], ["C", "2i", 0.4548, 0.2394, 0.8883], ["C", "2i", 0.477, 0.1172, 0.6831], ["H", "2i", -0.0061, 0.1474, 0.2565], ["H", "2i", 0.047, 0.2057, 0.605], ["H", "2i", 0.0521, 0.579, 0.5908], ["H", "2i", 0.0137, 0.6314, 0.1256], ["H", "2i", 0.1092, 0.5184, 0.7432], ["H", "2i", 0.1158, 0.8872, 0.182], ["H", "2i", 0.1419, 0.3411, 0.1024], ["H", "2i", 0.2456, 0.2483, 0.3712], ["H", "2i", 0.2485, 0.022, 0.5243], ["H", "2i", 0.2372, 0.6374, 0.9764], ["H", "2i", 0.3364, 0.6256, 0.4555], ["H", "2i", 0.3464, 0.2064, 0.1688], ["H", "2i", 0.29, 0.9014, 0.0121], ["H", "2i", 0.343, 0.2134, 0.9513], ["H", "2i", 0.4467, 0.501, 0.6788], ["H", "2i", 0.4613, 1.019, 0.3426], ["O", "2i", 0.1189, 0.8166, 0.4202], ["O", "2i", 0.3171, 0.1508, 0.5805], ["O", "2i", 0.3701, 0.0828, 0.7839], ["O", "2i", 0.4347, 0.4284, 0.8519]], "relaxed_in": "r²SCAN+rVV10", "starting_structure": "a measured one from the Crystallography Open Database"}, "ground_state": {"method": "r²SCAN+rVV10", "program": "dft", "energy_above_hull_meV_per_atom": 154, "magnetic_order": "none"}, "notes_on_the_results": {"notes": ["Without the coupling, neither edge is a threefold level that lies clear of the other bands, so no split-off energy is given.", "The remaining notes are on the crystal's structure and ground state.", "Its volume ends 7% smaller than in the measured structure from which it began. The calculation leaves out thermal and zero-point expansion."]}, "run_times": {"this_property": ["r²SCAN single point, 2 runs (60 atoms): 7 s (24 k-points) and 21 s (108 k-points) on 16 vCPUs (AMD EPYC).", "r²SCAN single point with band energies, 3 runs (60 atoms, 24 k-points): from 9 s (bands at 15 k-points) to 23 s (bands at 109 k-points) on 16 vCPUs (AMD EPYC), summing to 44 s.", "r²SCAN+SOC single point with band energies (60 atoms, 24 k-points, with a search for the band edges over many further k-points): 25 s on 16 vCPUs (AMD EPYC).", "Together these used 26 vCPU-minutes."]}}